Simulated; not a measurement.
{"formula": "Ti2NbS6", "space_group": "C2/m", "property": "plasma frequency and Fermi velocity", "method": {"name": "r²SCAN+rVV10", "program": "The DFT code and BoltzTraP2 26.3.1", "known_error": "In our tests on 28 metals, its plasma frequencies missed the measured ones by 13% in the median and were mostly too high, most of all in the magnets Fe and FeSn, at 1.7 and 2.6 times the measured."}, "notes": ["BoltzTraP2 interpolated the bands from 826 irreducible k-points. The sums over the Fermi surface are at 300 K, without spin–orbit coupling. The plasma frequency is Drude's, unscreened. All electrons are taken to have one mean free path λ, which isn't calculated. Correlations that make electrons heavier are left out."], "values": {"plasma_frequency_eV": 2.76, "rms_fermi_velocity_1e5_m_per_s": 4.09, "resistivity_times_mean_free_path_1e-16_ohm_m2": 27.8, "lowest_plasma_frequency_eV": 1.15, "highest_plasma_frequency_eV": 3.56, "resistivity_times_mean_free_path_along_best_axis_1e-16_ohm_m2": 17.9, "resistivity_times_mean_free_path_along_worst_axis_1e-16_ohm_m2": 134}, "structure": {"cell": {"a": 15.266, "b": 3.392, "c": 7.227, "beta": 107.15}, "sites": [["Ti", "4i", 0.3319, 0, 0.6649], ["Nb", "2a", 0, 0, 0], ["S", "4i", 0.1682, 0, 0.0931], ["S", "4i", 0.1669, 0, 0.572], ["S", "4i", 0.4995, 0, 0.7515]], "relaxed_in": "r²SCAN+rVV10", "starting_structure": "a calculated one from the Alexandria database"}, "ground_state": {"method": "r²SCAN+rVV10", "program": "dft", "energy_above_hull_meV_per_atom": 25, "magnetic_order": "none"}, "notes_on_the_results": {"notes": ["The plasma frequency is 3.56 eV along b, 2.98 at 23° from [101] and 1.15 at 17° from [10−1], with a root mean square of 2.76. On their own k-mesh, these sums have 0.35 states per eV and atom at the Fermi level.", "The resistivity times λ is 17.9 × 10⁻¹⁶ Ω m² along b, 22.6 at 23° from [101] and 134 at 17° from [10−1], with a harmonic mean of 27.8."]}, "run_times": {"this_property": ["r²SCAN+rVV10 single point with band energies, 5 runs (9 atoms, 288 k-points): from 10 s (bands at 352 k-points) to 15 s (bands at 826 k-points) on 16 vCPUs (AMD EPYC), summing to 60 s.", "BoltzTraP2, band interpolation and Boltzmann transport, 3 runs (9 atoms, 5 bands): from 4 s (128 irreducible k-points) to 6 s (826 irreducible k-points) on 4 vCPUs (AMD EPYC), summing to 14 s.", "Together these used 17 vCPU-minutes."]}}